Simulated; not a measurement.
{"formula": "KYb2F7", "space_group": "Cmmm", "property": "electric field gradients and quadrupole couplings", "method": {"name": "r²SCAN", "program": "dft", "known_error": "In our tests on 74 crystals, none a known magnet or with a U, 83 quadrupole couplings lay typically 10% from the measured ones, but small ones can be far off, and in four salts with nearly degenerate d orbitals Fe's Mössbauer splittings were mostly 1.6 to 3 times too large."}, "notes": ["The gradients are for atoms at rest. Vzz is the tensor's principal value of largest size. A coupling is the size of eQVzz/h, for the isotope's tabulated quadrupole moment Q (Stone, IAEA, INDC(NDS)-0833, 2021). A site's number counts its element's sites in the structure's order.", "Spin–orbit coupling is left out, which can move the gradients at and beside Yb. In our tests it moved some heavy elements' by next to nothing, and Bi's in Bi₂Se₃ by over half.", "The gradients are those of the magnetic state, whose order, uneven filling of the orbitals or slight distortion can give a site a gradient or an asymmetry that the structure's symmetry forbids. Where it makes a site's atoms differ, the largest is given. An NQR line leaves out the hyperfine field of that order, which would split it.", "The remaining notes are on the crystal's structure and ground state.", "A real form can lie above another if it is made at high pressure or temperature. DFT can also misrank two forms, as r²SCAN puts rutile above anatase, and hcp Co above bcc.", "r²SCAN binds trivalent Yb too weakly, by about 0.6 eV for each Yb atom beyond its usual error, and divalent YbCl₂ by 0.4, in our tests against measurement. It also puts Yb's filled 4f levels too high, which narrows the gap of a compound of divalent Yb or closes it.", "Beside the open 4f shell of trivalent Ce, Eu or Yb, the gap in r²SCAN usually opens at the 4f levels, and was 4 to 8 times too narrow in our tests on five oxides.", "With spin–orbit coupling a gap in r²SCAN is usually too narrow, so it needn't be nearer the real one than the gap without.", "r²SCAN can choose the wrong magnetic order, or give one to a crystal that really has none."], "caution": "Some of these results are doubtful; see the notes after them.", "values": {"sites": {"K": {"Vzz_1e21_V_per_m2": -1.79, "asymmetry": 0.5, "Vzz_axis": "along c", "isotope": "39K", "quadrupole_coupling_size_MHz": 2.61, "highest_NQR_line_MHz": 1.36}, "Yb": {"Vzz_1e21_V_per_m2": null}, "F1": {"Vzz_1e21_V_per_m2": -5.05, "asymmetry": 0.88}, "F2": {"Vzz_1e21_V_per_m2": 4.14, "asymmetry": 0.15}, "F3": {"Vzz_1e21_V_per_m2": 1.8, "asymmetry": 0.77}}}, "structure": {"cell": {"a": 6.891, "b": 11.078, "c": 4.264}, "sites": [["K", "2a", 0, 0, 0], ["Yb", "4j", 0, 0.306, 0.5], ["F", "2c", 0.5, 0, 0.5], ["F", "4i", 0, 0.2907, 0], ["F", "8q", 0.1889, 0.1433, 0.5]], "relaxed_in": "r²SCAN", "starting_structure": "a measured one from the Crystallography Open Database"}, "ground_state": {"method": "r²SCAN", "program": "dft", "energy_above_hull_meV_per_atom": 41, "magnetic_order": "ferromagnetic", "kind_of_order_is_decided_in_this_method": false}, "notes_on_the_results": {"notes": ["In 10²¹ V/m², Vzz comes out as +4.19 (asymmetry 0.84) at Yb. That isn't given as a value, since the f shell may be partly filled, and this calculation can't be relied on for which of its orbitals are filled.", "Where the asymmetry is near 1, Vzz's sign and axis say little.", "The remaining notes are on the crystal's structure and ground state.", "The crystal's relaxation began in space group P2 with 10 atoms in the primitive cell, and ended within 0.03 Å of the higher symmetry of space group Cmmm.", "The crystal lies 41 meV per atom above another structure of this formula, one built by analogy with a form of KTm₂F₇, in space group C2/m, which is not calculated here and has a learned potentials' estimate. Such an estimate is often off by about 20 meV per atom. The estimate rests on a structure that a learned potential relaxed, and DFT didn't.", "One compound that might be among its lowest competing phases, KYbF₄ (space group P3_2, with 108 atoms in its primitive cell), went uncalculated, so the energy above the hull may be too low.", "The magnetic order is undecided, since the lowest states are too close to rank with confidence."]}, "run_times": {"this_property": ["r²SCAN single point with electric field gradients (10 atoms, 240 k-points, spin-polarised): 64 s on 16 vCPUs (AMD EPYC)."]}}